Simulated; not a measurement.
{"formula": "Sr3GeSe4", "space_group": "Pmn2_1", "property": "Bader charges", "method": {"name": "r²SCAN+rVV10, with Bader's analysis of the density", "program": "our DFT code", "known_error": "In our tests on over 100 crystals, our DFT code's and VASP's mean charges of an element differed by 0.01 e in the median, and by about 0.3 e at most, in perchlorates, where our DFT code's match a calculation with all the electrons."}, "notes": ["Sites are numbered by element in the order of the structure's list, and are given only where an element's atoms differ by 0.05 e or more.", "A Bader charge is not an oxidation state: in a salt it's usually smaller, and in an alloy it also counts how the atoms share the space.", "Our own script averages the atoms' charges, and gives any maximum of the density on a bond between two like atoms of a non-metal or metalloid to those atoms.", "The remaining notes are on the crystal's structure and ground state.", "The gap in r²SCAN+rVV10 is typically 20 to 30% too narrow, by our tests."], "structure": {"cell": {"a": 12.284, "b": 6.188, "c": 6.188}, "sites": [["Sr", "2a", 0, 0.2453, 0], ["Sr", "4b", 0.2499, 0.2488, 0.499], ["Ge", "2a", 0, 0.7816, 0.4642], ["Se", "2a", 0, 0.1922, 0.4971], ["Se", "2a", 0, 0.7484, 0.0538], ["Se", "4b", 0.2456, 0.7493, 0.4976]], "relaxed_in": "r²SCAN+rVV10", "starting_structure": "a calculated one from the Alexandria database"}, "values": {"mean_charges_e": {"Sr": 1.5, "Ge": 0.7, "Se": -1.3}, "charges_of_unlike_sites_e": {"Se1": -1.21, "Se2": -1.21, "Se3": -1.39}, "mean_basin_volumes_Å3": {"Sr": 19.5, "Ge": 22.7, "Se": 38.5}}, "ground_state": {"method": "r²SCAN+rVV10", "program": "our DFT code", "energy_above_hull_meV_per_atom": 49, "magnetic_order": "none"}, "run_times": {"this_property": ["Our DFT code, r²SCAN+rVV10 single point with Bader charges (16 atoms, 90 k-points): 24 s on 16 vCPUs (AMD EPYC)."]}}